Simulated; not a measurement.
{"formula": "Rb2K3NaCl6", "space_group": "C2/m", "property": "effective masses", "method": {"name": "r²SCAN+rVV10 without spin–orbit coupling or phonons, as the bare bands' conductivity masses, averaged over each edge's carriers at 300 K", "program": "The DFT code and BoltzTraP2 26.3.1", "known_error": "We have no test on bands as narrow as its holes', whose masses depend strongly on the functional, and whose real carriers often hop as small polarons, while in our tests the electrons' masses of 12 semiconductors were 8% off HSE06's."}, "notes": ["A carrier's mass is the harmonic mean over directions.", "The distance to the next band is the least at one k-point, among the states within 0.1 eV of the edge.", "The remaining notes are on the crystal's structure and ground state.", "The gap of a halide in r²SCAN+rVV10 is typically 25 to 35% too narrow, by our tests."], "values": {"electron_mass_mₑ": 0.45, "electron_masses_by_direction_mₑ": {"at 13° from the normal to the ab plane": 0.44, "across that direction": 0.45}, "electron_density_of_states_mass_mₑ": 0.44, "effective_density_of_conduction_states_at_300_K_per_cm3": 7.3e+18, "conduction_bottom_at": "Γ", "distance_to_the_next_conduction_band_eV": 1.95, "hole_mass_mₑ": 4.8, "hole_masses_by_direction_mₑ": {"along [101]": 4.3, "along b": 4.6, "along [10−1]": 5.8}, "hole_density_of_states_mass_mₑ": 6.2, "effective_density_of_valence_states_at_300_K_per_cm3": 3.9e+20, "valence_top_at": "Γ", "distance_to_the_next_valence_band_eV": 0.0}, "structure": {"cell": {"a": 7.686, "b": 13.288, "c": 7.611, "beta": 109.7}, "sites": [["Rb", "4g", 0, 0.1663, 0], ["K", "2c", 0, 0, 0.5], ["K", "4h", 0, 0.3302, 0.5], ["Na", "2b", 0, 0.5, 0], ["Cl", "4i", 0.2764, 0, 0.2457], ["Cl", "8j", 0.2386, 0.3449, 0.2501]], "relaxed_in": "r²SCAN+rVV10", "starting_structure": "a calculated one from the Alexandria database"}, "ground_state": {"method": "r²SCAN+rVV10", "program": "dft", "energy_above_hull_meV_per_atom": 26, "magnetic_order": "none"}, "run_times": {"this_property": ["r²SCAN+rVV10 single point with band energies, 5 runs (12 atoms, 3×3×3 k-mesh): from 8 s (bands at 52 k-points) to 23 s (bands at 320 k-points) on 16 vCPUs (Intel Xeon), summing to 76 s.", "BoltzTraP2, band interpolation and Boltzmann transport (12 atoms, 13 bands, 427 irreducible k-points): 6 s on 4 vCPUs (AMD EPYC).", "Together these used 21 vCPU-minutes."]}}